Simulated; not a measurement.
{"formula": "LaAg2In3", "space_group": "C2/m", "property": "electric field gradients and quadrupole couplings", "method": {"name": "r²SCAN", "program": "dft", "known_error": "In our tests on 74 crystals, 83 quadrupole couplings of various elements lay typically 10% from the measured ones, and within 25% four times in five, though small ones can be far off."}, "notes": ["The gradients are for atoms at rest. Vzz is the tensor's principal value of largest size. A coupling is the size of eQVzz/h, for the isotope's tabulated quadrupole moment Q (Stone, IAEA, INDC(NDS)-0833, 2021). A site's number counts its element's sites in the structure's order.", "Spin–orbit coupling is left out, which can move the gradients at and beside In. In our tests it moved some heavy elements' by next to nothing, and Bi's in Bi₂Se₃ by over half."], "caution": "Some of these results are doubtful; see the notes after them.", "values": {"sites": {"La": {"Vzz_1e21_V_per_m2": -4.58, "asymmetry": 0.92, "isotope": "139La", "quadrupole_coupling_size_MHz": 22.8, "highest_NQR_line_MHz": 4.44}, "Ag1": {"Vzz_1e21_V_per_m2": -2.39, "asymmetry": 0.96}, "Ag2": {"Vzz_1e21_V_per_m2": -2.25, "asymmetry": 0.4}, "In1": {"Vzz_1e21_V_per_m2": 7.78, "asymmetry": 0.91, "Vzz_axis": "along b", "isotope": "115In", "quadrupole_coupling_size_MHz": 145, "highest_NQR_line_MHz": 22.5}, "In2": {"Vzz_1e21_V_per_m2": -7.97, "asymmetry": 0.62, "Vzz_axis": "at 45° to its shortest bond (to Ag)", "isotope": "115In", "quadrupole_coupling_size_MHz": 149, "highest_NQR_line_MHz": 24.0}, "In3": {"Vzz_1e21_V_per_m2": -8.72, "asymmetry": 0.97, "isotope": "115In", "quadrupole_coupling_size_MHz": 163, "highest_NQR_line_MHz": 24.9}}}, "structure": {"cell": {"a": 17.489, "b": 4.73, "c": 7.537, "beta": 110.71}, "sites": [["La", "4i", 0.1212, 0, 0.1735], ["Ag", "4i", 0.2262, 0, 0.7023], ["Ag", "4i", 0.4912, 0, 0.1771], ["In", "4i", 0.0606, 0, 0.6828], ["In", "4i", 0.3167, 0, 0.094], ["In", "4i", 0.3431, 0, 0.5056]], "relaxed_in": "r²SCAN", "starting_structure": "a calculated one from the Alexandria database"}, "ground_state": {"method": "r²SCAN", "program": "dft", "energy_above_hull_meV_per_atom": 57, "magnetic_order": "none"}, "notes_on_the_results": {"notes": ["By Löwdin's projections, In1's p orbital along the axis of Vzz holds 0.64 electrons, and the two across it 0.76 each on average; In2's p orbital along the axis of Vzz holds 0.85 electrons, and the two across it 0.72 each on average; In3's p orbital along the axis of Vzz holds 0.83 electrons, and the two across it 0.71 each on average. These counts move charge from anions to cations, so they compare only between sites with like neighbours, and to about 0.03 electron. In our tests an imbalance of under 0.2 electron followed the gradient poorly.", "At La, Ag1 and Ag2, a coarser mesh of k-points may change the gradient by up to a quarter, or by 0.04 × 10²¹ V/m² where it is small.", "Where the asymmetry is near 1, Vzz's sign and axis say little."]}, "run_times": {"this_property": ["r²SCAN single point with electric field gradients, 2 runs (12 atoms): 17 s (405 k-points) and 35 s (648 k-points) on 16 vCPUs (Intel Xeon).", "r²SCAN single point (12 atoms, 405 k-points): 21 s on 16 vCPUs (Intel Xeon).", "Together these used 19 vCPU-minutes."]}}